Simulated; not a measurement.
{"formula": "ScPSe2S2", "space_group": "P-1", "property": "Seebeck coefficient against doping and temperature", "of": {"carriers": "electrons"}, "method": {"name": "Boltzmann equation at a constant relaxation time, on r²SCAN's bands with spin–orbit coupling and without rVV10", "program": "The DFT code and BoltzTraP2 26.3.1", "known_error": "In our only tests with gaps over 1 eV in r²SCAN, on three oxides and TiCoSb, whose gaps reach 2.2 eV, it fell short of all 14 measured coefficients, typically by a third."}, "notes": ["BoltzTraP2 interpolated the bands from 554 k-points that symmetry leaves distinct, and misses further points near the edges by about 1 meV.", "Each mass is that of one parabolic band with as many electrons and the same conductivity or Seebeck coefficient.", "While one sign of carrier conducts, the coefficient depends on how the relaxation time changes with energy, and not on its length. The second set of values has scattering in proportion to the density of states, which in doped crystals missed measurements by more, nearly always falling short, and sometimes had the wrong sign.", "The highest power factor is sought among the dopings of 10¹⁷ to 10²¹ per cm³ that give the coefficient the carriers' own sign, and leave the Fermi level within 0.5 eV of the gap.", "Doping only moves the Fermi level in the static crystal's bands, which is crude at 10²¹ per cm³. Phonon drag and polarons are left out, and whether the crystal can be so doped or so heated isn't calculated.", "The remaining notes are on the crystal's structure and ground state.", "The gap in r²SCAN+rVV10 is typically 20 to 30% too narrow, by our tests."], "caution": "Some of these results are doubtful; see the notes after them.", "structure": {"cell": {"a": 6.4, "b": 6.719, "c": 6.862, "alpha": 83.04, "beta": 89.08, "gamma": 79.59}, "sites": [["Sc", "2i", 0.2113, 0.187, 0.0672], ["P", "2i", 0.317, 0.7793, 0.81], ["Se", "2i", 0.0702, 0.0563, 0.736], ["Se", "2i", 0.1186, 0.5475, 0.7796], ["S", "2i", 0.4111, 0.7853, 0.0946], ["S", "2i", 0.422, 0.2499, 0.3587]], "relaxed_in": "r²SCAN+rVV10", "starting_structure": "a calculated one from the Open Quantum Materials Database"}, "values": {"net_doping_per_cm3": [1e+18, 1e+19, 1e+20, 1e+21], "seebeck_coefficient_microvolt_per_K": {"300 K": [-554, -356, -166, -32], "600 K": [-627, -429, -233, -64], "900 K": [-668, -470, -273, -91]}, "seebeck_coefficient_with_scattering_by_density_of_states_microvolt_per_K": {"300 K": [-518, -321, -136, -17], "600 K": [-596, -398, -205, -39], "900 K": [-637, -439, -242, -59]}, "seebeck_coefficient_by_axis_microvolt_per_K": {"best conducting": {"300 K": [-558, -360, -171, -34], "600 K": [-632, -434, -239, -69], "900 K": [-673, -476, -279, -97]}, "second": {"300 K": [-549, -351, -161, -28], "600 K": [-621, -423, -228, -57], "900 K": [-661, -463, -266, -82]}, "third": {"300 K": [-542, -344, -144, -5], "600 K": [-593, -394, -195, -31], "900 K": [-627, -430, -232, -69]}}, "conductivity_over_relaxation_time_1e18_per_ohm_m_s": {"300 K": [0.029, 0.29, 2.8, 20], "600 K": [0.026, 0.26, 2.5, 19], "900 K": [0.023, 0.23, 2.2, 18]}, "conductivity_over_relaxation_time_by_axis_1e18_per_ohm_m_s": {"best conducting": {"300 K": [0.048, 0.48, 4.7, 37], "600 K": [0.044, 0.44, 4.3, 36], "900 K": [0.04, 0.4, 4.0, 34]}, "second": {"300 K": [0.036, 0.36, 3.4, 23], "600 K": [0.031, 0.31, 3.0, 22], "900 K": [0.027, 0.27, 2.6, 20]}, "third": {"300 K": [0.0029, 0.028, 0.26, 0.8], "600 K": [0.0021, 0.021, 0.19, 0.79], "900 K": [0.0016, 0.016, 0.14, 0.77]}}, "undoped_seebeck_coefficient_microvolt_per_K": {"900 K": -292}, "undoped_seebeck_coefficient_with_scattering_by_density_of_states_microvolt_per_K": {"900 K": -762}, "undoped_seebeck_coefficient_by_axis_microvolt_per_K": {"best conducting": {"900 K": -180}, "second": {"900 K": -710}, "third": {"900 K": 593}}, "undoped_conductivity_over_relaxation_time_1e18_per_ohm_m_s": {"900 K": 0.00062}, "undoped_conductivity_over_relaxation_time_by_axis_1e18_per_ohm_m_s": {"best conducting": {"900 K": 0.0012}, "second": {"900 K": 0.00056}, "third": {"900 K": 0.00012}}, "undoped_carriers_of_each_sign_per_cm3": {"900 K": 1.8e+16}, "fermi_level_above_the_conduction_band_bottom_eV": {"300 K": [-0.11, -0.05, 0.03, 0.22], "600 K": [-0.27, -0.15, -0.02, 0.21], "900 K": [-0.44, -0.26, -0.07, 0.19]}, "conductivity_mass_in_electron_masses": {"300 K": [0.97, 0.97, 1.0, 1.4], "600 K": [1.1, 1.1, 1.1, 1.5], "900 K": [1.2, 1.2, 1.3, 1.6]}, "seebeck_mass_in_electron_masses": {"300 K": [1.6, 1.6, 1.5, 1.1], "600 K": [1.4, 1.4, 1.4, 1.1], "900 K": [1.3, 1.3, 1.3, 1.1]}, "highest_power_factor_over_relaxation_time_1e10_W_per_m_K2_s": {"300 K": 7.7, "600 K": 15, "900 K": 21}, "doping_at_that_power_factor_per_cm3": {"300 K": 1e+20, "600 K": 2e+20, "900 K": 3e+20}, "seebeck_coefficient_at_that_power_factor_microvolt_per_K": {"300 K": -157, "600 K": -171, "900 K": -174}, "gap_of_these_bands_eV": 1.62}, "ground_state": {"method": "r²SCAN+rVV10", "program": "dft", "energy_above_hull_meV_per_atom": 10, "magnetic_order": "none"}, "notes_on_the_results": {"notes": ["The bands have a gap of 1.62 eV, against a gap of 1.64 eV without spin–orbit coupling.", "Within 0.3 eV of their bottom, the conduction bands have minima at Γ (one valley).", "The undoped values hang on the gap, and the coefficient above all on the assumption that electrons and holes have the same relaxation time. At 900 K they hold only for a perfect crystal, since a real one's defects can outnumber so few carriers. At 900 K the coefficient can be tens of μV/K off, since the sums count no state over 18 kT from the Fermi level. At 300 and 600 K the gap is too wide for the sums to give them.", "The values without an axis are for grains of all orientations side by side. In so low a symmetry the axes are the conductivity's principal ones, which are found anew at each doping and temperature. It can conduct under 5% as well along the third as it does at best, so the coefficient there is of little use.", "The remaining notes are on the crystal's structure and ground state.", "Another structure of this formula, one from OQMD in space group P-1 too but with its atoms arranged differently, lies 6 meV per atom below the crystal."]}, "run_times": {"this_property": ["r²SCAN single point (12 atoms, 36 k-points): 10 s on 4 vCPUs (AMD EPYC).", "r²SCAN single point (12 atoms, 144 k-points): 10 s on 16 vCPUs (AMD EPYC).", "r²SCAN single point with band energies (12 atoms, 36 k-points, bands at 100 k-points): 14 s on 16 vCPUs (AMD EPYC).", "r²SCAN single point with band energies, 2 runs (12 atoms, 36 k-points): 13 s (bands at 15 k-points) and 16 s (bands at 24 k-points) on 4 vCPUs (AMD EPYC).", "r²SCAN+SOC single point with band energies, 3 runs (12 atoms, 36 k-points): from 21 s (bands at 74 k-points) to 1.7 min (bands at 266 k-points) on 16 vCPUs, summing to 3.0 min.", "BoltzTraP2, band interpolation and Boltzmann transport (12 atoms, 10 bands, 554 irreducible k-points): 6 s on 4 vCPUs (Intel Xeon).", "BoltzTraP2, band interpolation and search for valleys (12 atoms, 10 bands, 554 irreducible k-points): 4 s on 4 vCPUs (Intel Xeon).", "Together these used 57 vCPU-minutes."]}}